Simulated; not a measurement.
{"formula": "La2NiGa7", "space_group": "P-4m2", "property": "relaxed structure and formation energy", "method": {"name": "r²SCAN", "program": "dft", "known_error": "On alloys and other crystals with few anions or none in our tests, it missed measured formation enthalpies by 0.05 eV per atom and volumes by 1.5% on average. Its competing phases and elements may have used any of our builds. Put on one zero, their energies agreed within 0.13 meV per atom in nine of ten, but about one magnetic run in fifty ended in another state."}, "notes": ["A learned potential took the relaxation's first steps, and DFT finished it. No distortion of lower symmetry was looked for, except any that an order of spins or orbitals brings, so the crystal may be unstable against one.", "The hull is built from a list of measured and predicted phases of these elements, in the same method. Most of those were relaxed by a learned potential and then loosely by DFT, which in a few left the potential's cell as it was.", "In our tests the cohesive energies of 22 transition metals missed by 0.4 eV per atom on average, and a compound carries its elements' errors in proportion.", "The states at the Fermi level are averaged over about 0.1 eV.", "A label such as Ga1 counts that element's sites, in the structure's order.", "The formation energy is relative to double hcp La, ferromagnetic fcc Ni and α-Ga."], "structure": {"cell": {"a": 4.308, "c": 10.43}, "sites": [["La", "2g", 0, 0.5, 0.2422], ["Ni", "1a", 0, 0, 0], ["Ga", "1b", 0.5, 0.5, 0], ["Ga", "1c", 0.5, 0.5, 0.5], ["Ga", "1d", 0, 0, 0.5], ["Ga", "2g", 0, 0.5, 0.6388], ["Ga", "2g", 0, 0.5, 0.8803]], "relaxed_in": "r²SCAN", "before_relaxation": {"source": "a calculated one from the Alexandria database", "space_group": "P-4m2", "cell": {"a": 4.328, "c": 10.58}, "sites": [["La", "2g", 0, 0.5, 0.2413], ["Ni", "1a", 0, 0, 0], ["Ga", "1b", 0.5, 0.5, 0], ["Ga", "1c", 0.5, 0.5, 0.5], ["Ga", "1d", 0, 0, 0.5], ["Ga", "2g", 0, 0.5, 0.6409], ["Ga", "2g", 0, 0.5, 0.8799]]}}, "values": {"formation_energy_eV_per_atom": -0.593, "energy_above_hull_meV_per_atom": 63, "cohesive_energy_eV_per_atom": 3.83, "band_gap_eV": 0.0, "states_at_fermi_level_per_eV_per_atom": 0.36, "unenhanced_sommerfeld_coefficient_mJ_per_K2_per_mol_of_atoms": 0.84, "density_g_per_cm3": 7.07, "volume_Å3_per_atom": 19.36, "magnetic_order": "none", "dimensions_of_bonding": 3, "is_polar": false, "nearest_neighbours_Å": {"Ga–Ga": 2.49, "Ni–Ga": 2.49, "La–Ga": 3.29}, "neighbours": {"La": "14 Ga at 3.29 to 3.45 Å and 2 Ni at 3.32 Å", "Ni": "8 Ga (4 at 2.49 and 4 at 3.05 Å) and 4 La at 3.32 Å", "Ga1": "4 Ga at 2.49 Å, 4 Ni at 3.05 Å and 4 La at 3.32 Å", "Ga2 and Ga3": "8 Ga (4 at 2.60 and 4 at 3.05 Å) and 4 La at 3.45 Å [distorted cuboctahedron]", "Ga4": "5 Ga (1 at 2.52 and 4 at 2.60 Å) and 4 La at 3.29 Å", "Ga5": "2 Ni at 2.49 Å, 3 Ga (2 at 2.49 and 1 at 2.52 Å) and 4 La at 3.30 Å"}, "lowest_mixture_of_other_formulas": [{"formula": "La3NiGa10", "space_group": "Pmmm", "share_of_atoms": 0.84, "formation_energy_eV_per_atom": -0.663, "structure_is_by_analogy": true}, {"formula": "Ni2Ga3", "space_group": "P-3m1", "share_of_atoms": 0.1, "formation_energy_eV_per_atom": -0.426, "structure_is_from": "the Materials Project"}, {"formula": "LaGa2", "space_group": "P6/mmm", "share_of_atoms": 0.06, "formation_energy_eV_per_atom": -0.819, "structure_is_from": "the Materials Project"}], "energy_above_that_mixture_meV_per_atom": 56}, "notes_on_the_results": {"notes": ["The crystal lies 63 meV per atom above another structure of this formula, one built by analogy with a form of La₂NiAl₇, in space group I4_1md. That structure has a formation energy of −0.656 eV per atom and 19.5 Å³ per atom, and is listed with 20 atoms in its primitive cell. On its own mesh of k-points, that structure's gap is zero in r²SCAN.", "No lower state came from starting with parallel or opposed spins."]}, "run_times": {"relaxation_and_ground_state": ["The learned potential PET-OMat, first guess at the structure, which DFT may not use (10 atoms): 12 s on 4 vCPUs (AMD EPYC).", "r²SCAN single point, 9 runs (10 atoms): from 17 s (192 k-points, light settings) to 37 s (192 k-points, spin-polarised, light settings) on 4 vCPUs (Intel Xeon), summing to 4.3 min.", "r²SCAN single point, 3 runs (20 atoms, spin-polarised, light settings): from 12 s (98 k-points) to 28 s (128 k-points) on 16 vCPUs (Intel Xeon), summing to 62 s.", "r²SCAN relaxation (10 atoms, 196 k-points, 5 steps): 45 s on 4 vCPUs (Intel Xeon).", "r²SCAN single point with band energies (10 atoms, 256 k-points, bands at 115 k-points): 26 s on 16 vCPUs (Intel Xeon).", "Together these used 45 vCPU-minutes."]}}